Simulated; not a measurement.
{"formula": "Sm4Si2O7Se3", "space_group": "I4_1/amd", "property": "band gap", "method": {"name": "HSE06, without phonons or spin–orbit coupling", "program": "our DFT code", "known_error": "In our tests on six semiconductors with 4f electrons in the core, HSE06's gap was narrower than the measured one, mostly an edge of absorption, by 0.35 eV on average and by up to 0.6."}, "notes": ["Real 4f levels can lie within the gap, and absorb light below it.", "The remaining notes are on the crystal's structure and ground state.", "Sm is calculated as trivalent, with its 4f electrons held in the core, so their moment and levels are left out. Its PAW file is pslibrary's, regenerated with an added f projector that was set by agreement with VASP.", "Sm's empty 4f level may really lie below the conduction band, and narrow the gap."], "structure": {"origin_choice": 2, "cell": {"a": 11.998, "c": 14.253}, "sites": [["Sm", "16g", 0.1724, 0.4224, 0.875], ["Sm", "16h", 0, 0.0101, 0.3334], ["Si", "16h", 0, 0.1255, 0.0935], ["O", "8e", 0, 0.25, 0.1407], ["O", "16h", 0, 0.0218, 0.1693], ["O", "32i", 0.1192, 0.1092, 0.0406], ["Se", "4a", 0, 0.75, 0.125], ["Se", "4b", 0, 0.25, 0.375], ["Se", "16f", 0.3541, 0, 0]], "relaxed_in": "r²SCAN", "starting_structure": "a calculated one from the Materials Project"}, "values": {"band_gap_eV": 3.25, "gap_type": "direct", "valence_top_at": "Γ", "conduction_bottom_at": "Γ", "least_direct_gap_eV": 3.25}, "ground_state": {"method": "r²SCAN", "program": "our DFT code", "energy_above_hull_meV_per_atom": 0, "band_gap_eV": 2.84, "magnetic_order_without_4f_moments": "none"}, "run_times": {"this_property": ["Our DFT code, HSE06 single point with band energies (64 atoms, 2×2×2 k-mesh, bands at 2 k-points): 8.2 min on 32 vCPUs (Intel Xeon)."]}}